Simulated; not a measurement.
{"formula": "PtHg4Cl2", "space_group": "I4/mmm", "property": "band gap", "method": {"name": "HSE06, without phonons or spin–orbit coupling, but for the values that name the coupling", "program": "dft", "known_error": "In our tests HSE06 closed several narrow gaps, of up to 0.3 eV, and an optical one of 0.75 eV. A zero can also be false where the real crystal has a lower symmetry."}, "notes": ["The calculation keeps the crystal's symmetry, so it could miss a gap that needs orbitals or charges to order, or atoms to pair."], "values": {"band_gap_eV": 0.0, "band_gap_with_spin_orbit_eV": 0.0}, "structure": {"cell": {"a": 5.195, "c": 14.708}, "sites": [["Pt", "2a", 0, 0, 0], ["Hg", "4c", 0, 0.5, 0], ["Hg", "4e", 0, 0, 0.1746], ["Cl", "4e", 0, 0, 0.3418]], "relaxed_in": "r²SCAN+rVV10", "starting_structure": "a calculated one from the Alexandria database"}, "ground_state": {"method": "r²SCAN+rVV10", "program": "dft", "energy_above_hull_meV_per_atom": 102, "band_gap_eV": 0.0, "band_gap_with_spin_orbit_eV": 0.0, "magnetic_order": "none"}, "notes_on_the_results": {"notes": ["When HSE06 is made self-consistent with spin–orbit coupling, there is still no gap."]}, "run_times": {"this_property": ["HSE06 single point with band energies (7 atoms, 72 k-points, bands at 5 k-points): 20 s on 16 vCPUs (Intel Xeon).", "HSE06 single point (7 atoms, 72 k-points): 19 s on 16 vCPUs (Intel Xeon).", "r²SCAN+SOC single point with band energies (7 atoms, 147 k-points, with a search for the band edges over many further k-points): 15 s on 16 vCPUs (Intel Xeon).", "HSE06+SOC single point with band energies (7 atoms, 72 k-points, bands at 1 k-point): 57 s on 32 vCPUs (Intel Xeon).", "r²SCAN single point, 2 runs (7 atoms): 4 s (75 k-points) and 20 s (512 k-points) on 4 vCPUs (Intel Xeon).", "r²SCAN single point with band energies (7 atoms, 243 k-points, bands at 111 k-points): 12 s on 4 vCPUs (Intel Xeon).", "Together these used 47 vCPU-minutes."]}}